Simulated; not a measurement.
{"material": "amorphous SiO₂/largely crystalline HfO₂ with an oxide layer of 50% Ce and 50% Po", "family": "dipole layers between amorphous silica and largely crystalline hafnia", "design": {"dopant": "Ce", "codopant": "Po", "share": 50}, "added_cations_1e14_per_cm2": {"Ce": 3.63, "Po": 3.63}, "method": "Learned potentials made this structure. NEP89 quenched the two films, and PET-MAD relaxed them, and then, with every mass set to 25 u, melted the middle of the stack at 5000 K, held it at 3200 K for 4.5 ps, cooled it to 1400 K in 9 ps and then to 100 K, and relaxed it. r²SCAN at 500 eV (PAW, Γ point, dipole correction) then relaxed it for up to 12 steps, towards 0.12 eV/Å. Atoms tagged 0 stayed where the potentials put them, and those tagged 2 moved as one body. The undoped stacks' and crystalline oxides' values were calculated beforehand in the DFT code, with the same PAW files. A threshold shift is the vacuum step of a blank, which is the same stack with a layer of HfO₂, less this stack's.", "check_against_measurements": "This method missed its check: for six elements, differences between mean shifts were 0.32 V off, where 0.25 was allowed and predicting no change gives 0.44. That supports a large change's direction, and not its size. The other quantities are unchecked. No measured shift was compared for Ce. No measured shift was compared for Po.", "limits": "There is no silicon channel, gate metal or fixed charge, and the layer was put at the interface by hand. The potentials have no explicit long-range electrostatics. PET-MAD's energies favour large dipoles more than r²SCAN's do, so it probably exaggerates differences between layers. The slab's free faces can set its gap. The melt's height is fixed by an assumed volume for each oxide, which the added thickness mostly repeats.", "note": "This is one small glass. Its step scatters from glass to glass by 0.6 to 1.2 V, depending on the layer, so only the mean of many is a prediction. A state's shares are as the DFT code divides it among the atoms, and another division would give other shares.", "zero_of_the_shifts": "The blank only adds HfO₂ to HfO₂, which should shift nothing, yet its vacuum step lies 0.26 ± 0.05 V from that of the stack with no layer, for an unknown cause. So the zero of these shifts is unsure by about that much, and those from the blank were mostly more negative than the measured ones.", "threshold_shift_of_all_cells_V": {"mean": -0.741, "standard_error": 0.06, "cells": 122, "mean_from_the_stack_with_no_layer": -0.474}, "r2SCAN": {"vacuum_step_hafnia_less_silica_eV": -0.426, "slab_gap_eV": 1.183, "highest_filled_state_shares": {"O": 0.95, "Si": 0.0, "Hf": 0.05, "Ce": 0.0, "Po": 0.0}, "lowest_empty_state_shares": {"O": 0.04, "Si": 0.0, "Hf": 0.0, "Ce": 0.96, "Po": 0.0}, "threshold_shift_V": -0.121, "largest_force_left_eV_per_angstrom": 0.108, "dopants": {"Ce": {"effective_coordination_number": 5.21, "oxygen_bond_angstrom": 2.265, "share_of_its_oxygens_on_Si": 0.33, "share_of_its_oxygens_on_Hf": 0.83}, "Po": {"effective_coordination_number": 3.96, "oxygen_bond_angstrom": 2.102, "share_of_its_oxygens_on_Si": 0.36, "share_of_its_oxygens_on_Hf": 0.64}}, "Si_O_Si_bridges": 37, "oxygens_on_one_Si": 22, "O_O_bonds": 0}, "structure_from_the_learned_potentials": {"cell_angstrom": [10.5, 10.5, 30.0], "elements": "O O Si Si O O O O O Si O O O Si Si Si O O Si O Si O O Si O Si O Si O O O O O O O Si Si O Si O Si Si Si O O O Si Si O Si O O O O Si O O Si O O O O O O Si O O O O O Si O Hf O O O O Hf Hf Hf O O O O O Hf O Hf O Hf O O O O Hf Hf O O Hf O O O Hf Hf Hf O O O O Hf O O Hf O O Hf Hf O O O O O O O O Hf O Hf O O O O Hf O O O Hf Hf O Hf O O Hf O O Ce Ce O O Po Po O Ce Po Ce O O O O O O O Po O O O O O", "tags": "010111000101001111101011001110110110000000100001010000011011101101010011221212221111212121112222121211121222112221121122122111121112122122211212111111111111111111111111", "positions_angstrom": [[4.548, 9.423, 6.507], [9.892, 3.462, 9.564], [1.286, 8.733, 9.116], [0.838, 2.785, 9.877], [6.659, 2.282, 15.397], [3.719, 1.783, 11.093], [8.358, 1.677, 8.677], [8.595, 7.397, 7.97], [8.01, 4.345, 7.782], [4.792, 5.47, 10.233], [7.079, 8.586, 6.017], [1.042, 1.918, 11.253], [4.397, 6.359, 8.894], [4.321, 5.8, 7.397], [7.04, 10.177, 13.988], [5.377, 9.268, 18.073], [8.801, 8.515, 10.435], [9.329, 3.211, 13.85], [9.659, 6.487, 17.038], [0.946, 1.65, 8.659], [9.342, 7.303, 9.436], [2.76, 8.645, 8.428], [5.969, 1.414, 9.922], [5.965, 3.701, 15.253], [8.089, 6.135, 5.791], [7.242, 4.876, 6.438], [9.763, 10.427, 12.159], [4.607, 2.319, 9.876], [5.826, 0.125, 17.362], [6.336, 0.711, 5.535], [5.531, 9.657, 14.318], [3.61, 5.637, 11.341], [6.229, 2.314, 7.574], [6.236, 5.937, 10.827], [2.614, 3.503, 12.693], [0.662, 1.818, 7.048], [0.393, 9.435, 6.441], [3.767, 2.085, 8.509], [6.037, 2.273, 5.977], [2.039, 2.406, 6.472], [8.977, 3.139, 8.246], [6.831, 1.205, 8.575], [2.484, 1.991, 12.11], [0.237, 0.528, 6.142], [6.647, 10.227, 7.954], [4.456, 2.57, 5.836], [3.451, 2.866, 7.092], [9.018, 8.979, 11.992], [1.895, 8.942, 5.999], [2.242, 4.81, 11.725], [9.952, 2.892, 6.963], [6.951, 3.549, 5.465], [3.434, 4.455, 7.374], [9.718, 8.455, 5.848], [8.378, 7.651, 6.383], [4.948, 3.891, 9.918], [1.764, 4.105, 10.274], [3.227, 8.516, 6.854], [10.085, 5.508, 15.764], [9.095, 7.581, 20.226], [2.571, 8.303, 13.383], [3.613, 6.975, 6.527], [4.271, 9.449, 19.215], [8.828, 5.922, 10.111], [6.135, 9.835, 6.457], [7.693, 3.785, 11.342], [0.512, 7.299, 9.292], [7.681, 8.998, 12.944], [0.296, 9.447, 8.054], [5.799, 5.492, 6.831], [7.771, 5.4, 11.225], [1.489, 9.403, 10.561], [1.446, 0.085, 23.005], [5.281, 8.839, 22.526], [1.19, 6.984, 20.886], [0.077, 0.089, 24.478], [3.872, 1.472, 19.403], [9.283, 1.834, 24.105], [1.445, 7.085, 23.004], [9.283, 8.833, 24.108], [9.231, 10.197, 20.399], [0.768, 9.371, 14.593], [7.975, 10.399, 15.312], [8.123, 6.143, 12.622], [5.326, 7.088, 24.484], [7.437, 1.204, 16.89], [8.137, 0.084, 24.534], [7.525, 8.788, 20.336], [2.558, 1.835, 22.721], [2.59, 10.449, 18.895], [4.342, 3.424, 15.354], [6.151, 5.543, 18.783], [0.078, 7.088, 24.478], [8.137, 3.585, 24.532], [4.03, 8.833, 24.109], [6.694, 7.085, 23.01], [3.59, 5.376, 17.266], [0.03, 5.341, 22.521], [10.172, 3.346, 15.681], [7.806, 1.835, 22.722], [6.276, 4.56, 13.897], [6.568, 0.17, 20.824], [0.197, 5.226, 20.308], [1.445, 3.585, 23.004], [2.279, 6.767, 18.251], [8.137, 7.084, 24.535], [5.326, 0.087, 24.483], [7.806, 5.336, 22.721], [6.555, 3.671, 20.881], [5.618, 1.957, 20.321], [7.808, 8.834, 22.722], [5.326, 3.587, 24.484], [4.03, 5.334, 24.11], [1.801, 4.86, 19.051], [0.985, 3.485, 20.938], [4.03, 1.834, 24.111], [0.205, 8.723, 20.404], [1.614, 3.745, 16.204], [0.031, 8.839, 22.522], [5.28, 5.34, 22.527], [4.197, 3.818, 20.003], [0.077, 3.586, 24.476], [2.885, 3.586, 24.532], [6.714, 2.322, 18.607], [1.408, 8.716, 18.728], [7.614, 4.15, 18.469], [4.761, 8.176, 17.013], [6.695, 0.084, 23.011], [1.327, 1.742, 18.668], [9.194, 4.019, 19.71], [6.49, 7.15, 20.968], [2.886, 0.084, 24.533], [1.277, 9.684, 12.516], [0.03, 1.84, 22.519], [2.559, 8.835, 22.718], [6.733, 8.444, 18.513], [9.282, 5.335, 24.106], [6.694, 3.585, 23.01], [5.279, 1.84, 22.526], [5.099, 5.64, 20.428], [3.709, 6.73, 19.618], [2.884, 7.085, 24.531], [6.17, 6.579, 16.939], [2.558, 5.335, 22.72], [7.099, 1.058, 13.032], [3.498, 9.048, 15.211], [10.231, 1.705, 20.174], [8.738, 3.136, 17.042], [1.37, 0.023, 20.738], [6.303, 6.642, 13.638], [2.985, 3.293, 18.409], [7.297, 7.064, 15.313], [0.575, 7.081, 14.313], [8.665, 2.156, 12.288], [10.457, 10.123, 16.426], [2.594, 10.21, 16.842], [9.103, 0.495, 17.828], [0.17, 6.341, 18.316], [2.113, 7.208, 16.1], [9.842, 7.938, 16.346], [2.382, 0.762, 13.119], [1.297, 5.684, 12.68], [3.066, 5.015, 15.313], [10.248, 8.056, 12.554], [6.384, 4.568, 16.56], [4.776, 6.466, 15.209], [0.127, 1.444, 15.569], [8.214, 6.065, 17.598]]}, "structure_after_r2SCAN": {"cell_angstrom": [10.5, 10.5, 30.0], "elements": "O O Si Si O O O O O Si O O O Si Si Si O O Si O Si O O Si O Si O Si O O O O O O O Si Si O Si O Si Si Si O O O Si Si O Si O O O O Si O O Si O O O O O O Si O O O O O Si O Hf O O O O Hf Hf Hf O O O O O Hf O Hf O Hf O O O O Hf Hf O O Hf O O O Hf Hf Hf O O O O Hf O O Hf O O Hf Hf O O O O O O O O Hf O Hf O O O O Hf O O O Hf Hf O Hf O O Hf O O Ce Ce O O Po Po O Ce Po Ce O O O O O O O Po O O O O O", "tags": "010111000101001111101011001110110110000000100001010000011011101101010011221212221111212121112222121211121222112221121122122111121112122122211212111111111111111111111111", "positions_angstrom": [[4.548, 9.423, 6.507], [9.886, 3.45, 9.57], [1.286, 8.733, 9.116], [0.834, 2.773, 9.865], [6.445, 2.29, 15.075], [3.716, 1.782, 11.1], [8.358, 1.677, 8.677], [8.595, 7.397, 7.97], [8.01, 4.345, 7.782], [4.772, 5.47, 10.219], [7.079, 8.586, 6.017], [1.033, 1.908, 11.245], [4.397, 6.359, 8.894], [4.321, 5.8, 7.397], [6.844, 10.194, 13.714], [5.078, 9.281, 17.751], [8.719, 8.582, 10.27], [9.152, 3.273, 13.583], [9.311, 6.506, 16.781], [0.946, 1.65, 8.659], [9.34, 7.315, 9.413], [2.76, 8.645, 8.428], [5.969, 1.423, 9.92], [5.707, 3.691, 14.975], [8.089, 6.135, 5.791], [7.242, 4.876, 6.438], [9.617, 10.492, 12.017], [4.601, 2.32, 9.88], [5.517, 0.101, 16.969], [6.336, 0.711, 5.535], [5.34, 9.647, 13.995], [3.588, 5.642, 11.326], [6.229, 2.314, 7.574], [6.209, 5.988, 10.763], [2.568, 3.526, 12.638], [0.662, 1.818, 7.048], [0.393, 9.435, 6.441], [3.767, 2.085, 8.509], [6.037, 2.273, 5.977], [2.039, 2.406, 6.472], [8.977, 3.139, 8.246], [6.831, 1.205, 8.575], [2.476, 1.996, 12.105], [0.237, 0.528, 6.142], [6.647, 10.227, 7.954], [4.456, 2.57, 5.836], [3.451, 2.866, 7.092], [8.897, 9.036, 11.822], [1.895, 8.942, 5.999], [2.198, 4.824, 11.648], [9.952, 2.892, 6.963], [6.951, 3.549, 5.465], [3.434, 4.455, 7.374], [9.718, 8.455, 5.848], [8.378, 7.651, 6.383], [4.932, 3.893, 9.917], [1.776, 4.084, 10.208], [3.227, 8.516, 6.854], [9.754, 5.519, 15.521], [8.758, 7.588, 19.887], [2.425, 8.391, 13.162], [3.613, 6.975, 6.527], [4.014, 9.471, 18.93], [8.836, 5.952, 10.115], [6.135, 9.835, 6.457], [7.603, 3.81, 11.156], [0.512, 7.299, 9.292], [7.539, 9.015, 12.715], [0.296, 9.447, 8.054], [5.799, 5.492, 6.831], [7.729, 5.42, 11.174], [1.457, 9.491, 10.502], [1.124, 0.068, 22.653], [4.959, 8.822, 22.174], [0.867, 6.975, 20.526], [-0.244, 0.072, 24.126], [3.572, 1.489, 19.048], [8.961, 1.817, 23.753], [1.123, 7.068, 22.652], [8.961, 8.816, 23.756], [8.918, 10.203, 20.092], [0.577, 9.361, 14.41], [7.747, 10.41, 15.05], [8.018, 6.118, 12.602], [5.004, 7.071, 24.132], [7.166, 1.206, 16.594], [7.816, 0.067, 24.182], [7.185, 8.776, 20.018], [2.236, 1.818, 22.369], [2.313, 10.448, 18.643], [4.095, 3.39, 15.138], [5.79, 5.522, 18.483], [-0.244, 7.071, 24.126], [7.816, 3.568, 24.18], [3.708, 8.816, 23.757], [6.372, 7.068, 22.658], [3.334, 5.365, 17.0], [-0.292, 5.324, 22.169], [9.895, 3.352, 15.454], [7.484, 1.818, 22.37], [5.968, 4.565, 13.611], [6.26, 0.172, 20.467], [-0.124, 5.21, 19.982], [1.123, 3.568, 22.652], [1.958, 6.763, 17.944], [7.815, 7.067, 24.183], [5.004, 0.07, 24.131], [7.485, 5.319, 22.369], [6.275, 3.653, 20.497], [5.298, 1.946, 19.996], [7.486, 8.817, 22.37], [5.004, 3.57, 24.132], [3.708, 5.317, 23.758], [1.456, 4.849, 18.685], [0.683, 3.463, 20.573], [3.709, 1.817, 23.759], [-0.124, 8.703, 20.07], [1.334, 3.782, 15.892], [-0.291, 8.822, 22.17], [4.958, 5.323, 22.175], [3.851, 3.821, 19.708], [-0.244, 3.569, 24.124], [2.563, 3.569, 24.18], [6.377, 2.294, 18.263], [1.081, 8.737, 18.379], [7.266, 4.134, 18.222], [4.416, 8.175, 16.735], [6.373, 0.067, 22.659], [1.017, 1.694, 18.324], [8.889, 3.987, 19.401], [6.158, 7.138, 20.612], [2.564, 0.068, 24.181], [1.115, 9.792, 12.416], [-0.292, 1.823, 22.167], [2.237, 8.818, 22.366], [6.426, 8.438, 18.167], [8.96, 5.318, 23.754], [6.372, 3.568, 22.658], [4.957, 1.823, 22.174], [4.733, 5.655, 20.114], [3.366, 6.767, 19.317], [2.563, 7.068, 24.179], [5.846, 6.578, 16.695], [2.236, 5.318, 22.368], [6.918, 1.064, 12.756], [3.308, 9.156, 14.938], [9.892, 1.691, 19.835], [8.45, 3.124, 16.796], [1.062, 0.003, 20.402], [6.115, 6.648, 13.447], [2.658, 3.29, 18.103], [7.036, 7.12, 15.128], [0.286, 7.106, 14.156], [8.491, 2.172, 12.079], [10.259, 10.152, 16.256], [2.33, 10.249, 16.588], [8.808, 0.516, 17.579], [-0.156, 6.376, 18.037], [1.821, 7.176, 15.817], [9.533, 7.953, 16.083], [2.347, 0.769, 13.119], [1.198, 5.675, 12.552], [2.852, 4.998, 15.043], [10.133, 8.104, 12.331], [6.137, 4.578, 16.261], [4.52, 6.484, 14.913], [-0.185, 1.446, 15.286], [7.889, 6.069, 17.378]]}, "run_times": ["melt and quench of 2 cells with the learned potential PET-MAD, 64 runs (168 atoms): 2,161 to 6,933 s each on 4 vCPUs (AMD EPYC, Intel Xeon).", "r²SCAN relaxation, 127 runs (168 atoms): 713 to 6,654 s each on 16 vCPUs (AMD EPYC, Intel Xeon).", "HSE06 single point, 4 runs (168 atoms): 959 to 1,657 s each on 16 vCPUs (AMD EPYC, Intel Xeon).", "r²SCAN relaxation, with no result as it passed its time limit: 21,604 s on 16 vCPUs (Intel Xeon)."]}